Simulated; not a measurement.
{"formula": "NaPu2F6", "space_group": "I4/mmm", "property": "altermagnetism and spin splitting", "method": {"name": "r²SCAN+U (U = 1 eV on Pu)", "program": "dft", "known_error": "Its classing of a given order agreed with a second analysis for all 137 antiferromagnets in our tests, so it is as sure as the calculated order and structure."}, "notes": ["These values belong to the calculated collinear order, which may well not be the real one, and another order would have others.", "The values leave out spin–orbit coupling.", "The remaining notes are on the crystal's structure and ground state.", "The moments on plutonium are the spins alone, without the orbital moment, which opposes the spin and is usually as large or larger. The real moments on plutonium, and their order, may be quite different, and in many such metals they vanish. With five 5f electrons plutonium's real moment is about 1 μB at most, and with six it is zero, so a larger spin here doesn't mean a larger real moment.", "r²SCAN+U can choose the wrong magnetic order, or give one to a crystal that really has none."], "caution": "The crystal's structure or ground state is in some doubt; see the notes after the results.", "structure": {"cell": {"a": 4.038, "c": 17.027}, "sites": [["Na", "2a", 0, 0, 0], ["Pu", "4e", 0, 0, 0.3422], ["F", "4d", 0, 0.5, 0.25], ["F", "8g", 0, 0.5, 0.0837]], "relaxed_in": "r²SCAN+U (U = 1 eV on Pu)", "starting_structure": "a calculated one from the Alexandria database"}, "values": {"is_altermagnet": false, "largest_spin_moment_within_a_sphere_μB": 4.81}, "ground_state": {"method": "r²SCAN+U", "program": "dft", "energy_above_hull_meV_per_atom": 37, "magnetic_order": "antiferromagnetic", "kind_of_order_is_decided_in_this_method": false}, "notes_on_the_results": {"notes": ["In the calculated order, spins are parallel out to 4.04 Å, and opposed in all of the Pu–Pu pairs at 4.24 Å and in none at 5.37 Å. The real crystal's pattern can be another.", "It isn't an altermagnet, since a translation takes one spin's atoms to the other's, which makes the two spins' bands the same at every k-point. None of the orders that were searched is one.", "The remaining notes are on the crystal's structure and ground state.", "The lowest calculated mixture of competing phases rests on the fitted energy of Pu, with which that metal's compounds can be off by 1 eV for each of its atoms. Alloys and other metal-rich compounds of Pu are left out in r²SCAN+U, and one of them might lower the mixture.", "The magnetic order is undecided, since the lowest states are too close to rank with confidence.", "An order of the f orbitals strains the crystal by up to 0.7% and shifts atoms by up to 0.02 Å, which is averaged out in the structure that is given.", "The crystal comes out as a metal with its U, which suits insulators: a U favours moments, and an order of charges or orbitals that would open a gap can be missed.", "Spin–orbit coupling takes the ground state's density of states at the Fermi level from 0.63 to 0.77 per eV per atom."]}}